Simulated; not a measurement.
{"formula": "SnGe3", "space_group": "P-4m2", "property": "dilute substitutional solute", "of": {"solute": "P"}, "method": {"name": "r²SCAN supercell, relaxed in a fixed cell and corrected for its strain", "program": "dft", "known_error": "In pure non-magnetic metals, plain r²SCAN missed 22 measured heats of solution by 0.13 eV on average and up to 0.5, 32 changes of volume by 0.6 Å³ and up to 3.8, with transition metals' the worst, and 18 bindings with a vacancy by 0.07 eV and up to 0.2, and all three heats at saturation were 0.3 to 0.7 eV too high; no compound was checked."}, "notes": ["One atom of P took the place of one of Ge or Sn in a supercell of 48 atoms that repeats every 11.1 Å, and the atoms were relaxed in the fixed cell. Each of three unlike sites was calculated.", "No site between the atoms was calculated. Each relaxation kept its starting symmetry, so a lower form with less would have been missed. Zero-point motion and the entropy of vibrations are left out.", "An element's sites are numbered in the order in which the structure lists them.", "The values leave out spin–orbit coupling.", "The remaining notes are on the crystal's structure and ground state.", "r²SCAN puts grey tin, the reference for Sn, about 0.1 eV per atom too far below white tin, the metal (against the real difference in Mehl et al., arXiv:2010.07168). So a metal's formation energy can be about 0.1 eV too high for each Sn atom, as our fit to measured intermetallics also finds, with a wide scatter. That changes its energy above the hull only where elemental Sn is a competing phase."], "caution": "Some of these results are doubtful; see the notes after them.", "values": {"replaces": "Ge", "site": ["Ge", "2g", 0, 0.5, 0.2675], "heat_of_solution_from_its_element_eV": 0.37, "chemical_potential_of_the_replaced_atom_for_that_heat_from_its_element_eV": 0.0, "heat_of_solution_at_saturation_eV": 0.48, "change_of_volume_Å3_per_solute_atom": 1.9}, "structure": {"cell": {"a": 4.17, "c": 5.929}, "sites": [["Sn", "1a", 0, 0, 0], ["Ge", "1c", 0.5, 0.5, 0.5], ["Ge", "2g", 0, 0.5, 0.2675]], "relaxed_in": "r²SCAN", "starting_structure": "an ordered model of a disordered alloy, made by putting other elements into a structure from the Materials Project or the Crystallography Open Database and relaxing it with the learned potential PET-OMat"}, "ground_state": {"method": "r²SCAN", "program": "dft", "energy_above_hull_meV_per_atom": 48, "magnetic_order": "none"}, "notes_on_the_results": {"notes": ["Its heat of solution on Ge2 is 0.37 eV, counted from black P (space group Cmce; measured enthalpies usually start from red P or else from white P, which lies higher). That is for the growth of the host that favours the solute most, with a chemical potential, counted from the element at 0 K, of 0.00 eV for Ge, in equilibrium with elemental Sn. It would be 0.44 eV on Sn and 0.65 eV on Ge1, in the growth that favours each. At saturation the heat on Ge2 is 0.48 eV, with chemical potentials, counted from the elements at 0 K, of −0.11 eV for P and 0.00 eV for Ge, in equilibrium with elemental Ge and solid SnP from our own calculations. That heat depends on how stable solid SnP really is, for which only a predicted structure was used. The higher that is, the less dissolves. The host lies 48 meV per atom above its competing phases, which set the chemical potentials. Its own atoms' are on average that much higher, and one element's may be several times that, which would shift the heats.", "Relaxing moves the nearest atoms: 2 Ge by 0.03 Å inwards on average; 2 Sn by 0.02 Å inwards on average. By the cell's stress and the host's bulk modulus, each atom of P would swell the crystal by 1.9 Å³, or 7% of a mean atom's volume. No moment was put on the solute.", "Only the neutral solute was calculated. The host's bands only touch or overlap slightly, so the real crystal may have a gap, and a charged solute may then cost less.", "The remaining notes are on the crystal's structure and ground state.", "The ground state's bands, in r²SCAN, touch or overlap only slightly, and that functional can close a real gap."]}, "run_times": {"this_property": ["Choice of a supercell: 2 s on 16 vCPUs (AMD EPYC).", "r²SCAN single point (4 atoms, 1,680 k-points): 70 s on 4 vCPUs (AMD EPYC).", "r²SCAN single point, 5 runs: from 23 s (4 atoms, 1,680 k-points) to 4.7 min (48 atoms, 140 k-points) on 16 vCPUs (AMD EPYC), summing to 14 min.", "r²SCAN relaxation in a fixed cell, 6 runs (48 atoms, 12 k-points): from 34 s (4 steps) to 54 s (6 steps) on 16 vCPUs (AMD EPYC), summing to 4.6 min.", "Together these used 5.0 vCPU-hours.", "Its runs, timed or not, include those on the perfect crystal, but not any shared ones behind its elements' energies and its competing phases."]}}